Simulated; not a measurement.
{"formula": "BaPaTaS6", "space_group": "P-31c", "property": "effective masses", "method": {"name": "r²SCAN+rVV10 without spin–orbit coupling or phonons, as the bare bands' conductivity masses, averaged over each edge's carriers at 300 K", "program": "The DFT code and BoltzTraP2 26.3.1"}, "notes": ["A carrier's mass is the harmonic mean over directions.", "The distance to the next band is the least at one k-point, among the states within 0.1 eV of the edge.", "In reality an actinide's 5f bands are much changed by spin–orbit coupling and by correlation, which are left out, so the figures for any edge that is made of them are only a rough guide.", "Coordinates of k are in the reciprocal axes of the conventional cell.", "The remaining notes are on the crystal's structure and ground state.", "Few compounds of Pa have been made, so a missing competing phase is likelier than usual.", "The gap in r²SCAN+rVV10 is typically 20 to 30% too narrow, by our tests."], "caution": "Some of these results are doubtful; see the notes after them.", "values": {"electron_mass_mₑ": 7.0, "electron_masses_by_direction_mₑ": {"in the ab plane": 5.3, "along c": 20}, "electron_density_of_states_mass_mₑ": 14, "effective_density_of_conduction_states_at_300_K_per_cm3": 1.3e+21, "conduction_bottom_at": "near k = (0.53, −0.07, 0.33)", "distance_to_the_next_conduction_band_eV": 0.0, "hole_mass_mₑ": 1.5, "hole_masses_by_direction_mₑ": {"in the ab plane": 1.4, "along c": 1.9}, "hole_density_of_states_mass_mₑ": 1.5, "effective_density_of_valence_states_at_300_K_per_cm3": 4.4e+19, "valence_top_at": "Γ", "distance_to_the_next_valence_band_eV": 0.0}, "structure": {"cell": {"a": 6.66, "c": 13.103}, "sites": [["Ba", "2b", 0, 0, 0], ["Pa", "2c", "1/3", "2/3", 0.25], ["Ta", "2d", "2/3", "1/3", 0.25], ["S", "12i", 0.0205, 0.3956, 0.6381]], "relaxed_in": "r²SCAN+rVV10", "starting_structure": "a calculated one from the Alexandria database"}, "ground_state": {"method": "r²SCAN+rVV10", "program": "dft", "energy_above_hull_meV_per_atom": 52, "magnetic_order": "none"}, "notes_on_the_results": {"on_the_method": {"known_error": "We have no test on bands as narrow as its electrons', whose masses depend strongly on the functional, and whose real carriers often hop as small polarons."}}, "run_times": {"this_property": ["r²SCAN+rVV10 single point with band energies, 5 runs (18 atoms, 32 k-points): from 9 s (bands at 149 k-points) to 19 s (bands at 320 k-points) on 16 vCPUs, summing to 76 s.", "r²SCAN+rVV10 single point with band energies (18 atoms, 32 k-points, bands at 1 k-point): 18 s on 4 vCPUs (Intel Xeon).", "BoltzTraP2, band interpolation and Boltzmann transport (18 atoms, 14 bands, 219 irreducible k-points): 5 s on 4 vCPUs (Intel Xeon).", "Together these used 22 vCPU-minutes."]}}